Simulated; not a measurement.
{"title": "A matched pair for the selective deposition of HfO₂: HfCl₄, with hexyne as the inhibitor, on oxidised Ru and on SiO₂", "precursor": "HfCl₄ [hafnium tetrachloride]", "inhibitor": "hexyne [3-hexyne]", "series": ["Selective deposition: HfCl₄ [hafnium tetrachloride], after hexyne [3-hexyne], on two surfaces. The first is each member in turn, and the second is amorphous SiO₂ with 4.1 OH per nm²", "Selective deposition: HfCl₄ [hafnium tetrachloride], after each inhibitor, on two surfaces. The first is a disordered RuO₂ layer on Ru(0001), with 3.8 OH per nm² (a model of ruthenium's native oxide), and the second is amorphous SiO₂ with 4.1 OH per nm²"], "method": "Plane-wave PAW DFT, on periodic slabs. Learned potentials quenched any glass and proposed the poses and paths, and r²SCAN+rVV10 refined the lowest, so it gives the structures, bond lengths and charges. The other functionals' energies are single points on those structures, with hybrids only where the slab has a gap. A lower pose or path may exist, and only a few sorts of first reaction were searched. On a layer those were up to three sorts at what is left of the surface, and one attack on the inhibitor.", "known_errors": "Such calculations failed our test of whether they predict a measured selectivity. A kinetic rule, which we fixed beforehand, turned their energies into a call of growth on one surface, on the other, or with no selectivity. It was right for 22 of 50 published cases (44%), where always saying “no selectivity” is right for 25. Of the 25 selective cases it got 6 and had 3 backwards, and it called 9 of the other 25 selective. Where all the functionals agreed it was right for 19 of 38. On 24 further cases it got 11, as does that same guess. This tests the slabs, the energies and that rule together, and says nothing of any one energy's accuracy. The simpler comparisons of rates that are given here weren't tested themselves, and neither they nor the methods' agreement should be read as a forecast of whether or where a film grows. Each surface is one small, ideal patch, which is taken to stay as it is. A rate is that of the most reactive site that was found, however scarce, so a face with few such sites can seem as reactive as one with many. Steps, grain boundaries, dirt, later reactions, the precursor's decomposition in the gas and the growth of nuclei are left out, so a ratio of first steps' rates isn't a film's selectivity. This method's transition states missed our check against measurements: r²SCAN+rVV10 put 18 of 19, mostly of small molecules on silicon and metals, lower against the gas than experiments do, and was off by 0.38 eV on average (76% of their mean size, or 3.7 decades in a rate at 250 °C), and rev-vdW-DF2 by 0.30 eV (59%). A second check judged r²SCAN+rVV10's mean errors by pass marks that we fixed beforehand. Its measurements are mostly of small molecules, and its desorptions mostly of weakly bound ones, near 200 K. The 55 free-energy barriers to desorption from metals were 22% off, mostly too high, which passes, but is no better than guessing one value for all (rev-vdW-DF2 was 30% off, mostly too low, and misses). Without Au and Ag r²SCAN+rVV10's error is 32%, which would miss. The 31 on bare oxides and graphite were 18% off, which passes (rev-vdW-DF2 was 29% off, and misses). The 20 prefactors of desorption were 1.5 decades off, mostly too high, which only just passes, but is no better than guessing one value for all. The 16 free-energy barriers to a first reaction on metals were 26% off, mostly too low, which misses (rev-vdW-DF2 was 26% off, mostly too low, and misses). The 14 free-energy barriers to a layer's decomposition on metals were 51% off, mostly too high, which misses, and is no better than guessing one value for all (rev-vdW-DF2 was 50% off, and misses). The worst was four times too high, in a perfect layer that left its fragments no free site, and 3 more layers gave no value. The 10 chances that a precursor reacts at a collision were 4.2 decades off, too high in 8, which misses, and is no better than guessing one value for all (rev-vdW-DF2 was 4.0 decades off, too high in 8, and misses). About half of those references are our estimates from the dose that saturates a face, whereas the calculation is for its best site. The 12 chances that H₂ or CH₄ reacts at a collision with a metal were 1.6 decades off, too high in 12, which passes (rev-vdW-DF2 was 1.0 decades off, too high in 10, and passes). The 43 full layers' densities were 27% off, which misses. On metals the outcome was right for 42 of 43 molecules that react on heating, and 18 of 27 that leave whole, which misses. Another 5 of its slowest cases hadn't ended. No rate was checked for a precursor of Mo, Ru or Hf, on a native oxide, or for any precursor on a layer. The SiO₂ slab isn't in its lowest form. The values here count from the slab as it was prepared, unless they say otherwise.", "definitions": "Energies are electronic ones, in eV, with no zero-point term. A binding energy, a top and a reaction energy count from the surface and the molecule apart, and are negative where they lie lower. A reaction's top is its highest saddle, or what stands in for one, and its products may lie higher still. Its barrier is that top above the whole molecule's bound state, as it's given. No barrier was searched between that state and the gas or a path's start, so the desorption barrier is taken as the binding's size. A reaction's values are those of the site where its path was followed, and its product may lie lower at another. A table of the fastest reaction's rates takes each method's own fastest at each temperature. But on a layer each reaction's way in from the gas was followed too, and gives the top where it's the harder step. A star marks what is bound to the surface, and ·H a molecule or ligand that has taken up a hydrogen.", "rates": {"about": "Rates are by transition-state theory, from each named method's energies on r²SCAN+rVV10's structures, with a value for each temperature. The spread is the range of the methods' logarithms. rev-vdW-DF2 and optB88-vdW are close kin, so their agreement shows little. Gases are ideal, with their translation, rigid rotation, symmetry number and spin. Calculated vibrations are r²SCAN+rVV10's harmonic ones, of the whole molecule and of the surface's light atoms that it engages. A small imaginary one counts as real, and any under 50 cm⁻¹ is raised to that. Vibrations from the clean face are r²SCAN+rVV10's harmonic ones for the same sort of state without the inhibitor, so they leave out any entropy that crowding takes. Estimated vibrations come from a rule of ours, which turns a gas's rigid motions into soft vibrations and is fitted to calculated ones, so their prefactors are only typical ones. On 919 calculated states, most of them outside that fit, it misses the free energy's thermal part by 12% on average (about 13-fold in a rate at 280 °C), and by far more with bulky ligands, so it's shifted to match a like calculated state where there is one. Every site is taken to cover 0.2 nm², to match the calculated one, to ignore its neighbours and to trap each molecule that strikes it while it's empty. Desorption follows from that by detailed balance. “At once” marks a constant over kT/h, about 10¹³ s⁻¹, where this theory fails and no spread is given. A reaction's rate is how fast an unreacted site is converted for good, if that were its only reaction. A product can fall back until its by-product leaves, or until a further step uses it up, which is assumed to take a second. Only the time that a site spends unreacted is counted, so a rate can exceed that step's. The rate includes the wait for a molecule, so it can't exceed the collisions, and methods that all reach that limit may still differ on the barrier. Tunnelling, other conformers and a weakly bound molecule's free gliding are left out, so the spread isn't the whole error. These are single steps on an ideal face, and not rates of growth.", "celsius": [150, 250, 350], "pressures_Pa": {"precursor": 10, "inhibitor": 100}}, "surfaces": {"oxidised Ru": {"is": "a disordered RuO₂ layer on Ru(0001), with 3.8 OH per nm² (a model of ruthenium's native oxide)", "note": "This is one patch of 1.6 nm², whose sites differ from each other and from other patches', and it has many forms of much the same energy. Its thickness and oxygen content were set, and not calculated. In r²SCAN+rVV10 some of its Ru have weak moments, which weren't checked against a measurement.", "work_function_eV": {"r²SCAN+rVV10": 5.54}}, "SiO₂": {"is": "amorphous SiO₂ with 4.1 OH per nm²", "note": "This is one patch of 1.5 nm² of one glass, whose sites differ from each other and from other patches'. It has strained small rings, and hollows about 5 Å deep.", "slab's_band_edges_from_the_vacuum_eV": {"r²SCAN+rVV10": {"highest_filled": -8.15, "lowest_empty": -1.93}, "HSE06-D3(BJ)": {"highest_filled": -9.09, "lowest_empty": -1.75}}}}, "precursor_on_the_clean_surfaces": {"SiO₂": {"cell": "1.45 nm², 101 atoms before the gas, 1×1 k-points and 540 eV", "whole_molecule": {"shortest_distances_Å": {"its Hf to the face's O": 2.32, "its Cl to the face's H": 2.36}, "its_most_stretched_bond": "Hf–Cl, by 6%", "bader_charge_of_the_bound_molecule_e": -0.04, "binding_energy_eV": {"r²SCAN+rVV10": -1.32, "rev-vdW-DF2": -1.03, "optB88-vdW": -1.28, "HSE06-D3(BJ)": -1.36, "ωB97M-V": -1.44, "spread": "0.41 eV (31%)"}, "vibrations": "calculated", "desorption": {"log10_prefactor_per_second_at_250_C": 17.4, "log10_rate_constant_per_second": {"r²SCAN+rVV10": [3.0, 5.7, 7.6], "rev-vdW-DF2": [6.4, 8.5, 9.9], "optB88-vdW": [3.5, 6.2, 8.0], "HSE06-D3(BJ)": [2.5, 5.4, 7.3], "ωB97M-V": [1.6, 4.6, 6.7], "spread": [4.8, 3.9, 3.2]}}}, "fastest_reaction_by_r²SCAN+rVV10_at_250_C": {"equation": "O–H* + HfCl₄ → O–HfCl₃* + HCl", "sort": "exchange of its Cl with the face's O–H", "lengths_at_its_top_Å": {"O–H, parting": 1.39, "H–Cl, forming": 1.43, "Hf–O, forming": 2.1}, "reaction_energy_with_the_by_product_in_the_gas_eV": {"r²SCAN+rVV10": -0.56, "rev-vdW-DF2": -0.43, "optB88-vdW": -0.59, "HSE06-D3(BJ)": -0.66, "ωB97M-V": -0.67, "spread": "0.24 eV (43%)"}, "desorption_barrier_of_the_by_product_eV": {"r²SCAN+rVV10": 0.5, "rev-vdW-DF2": 0.4, "optB88-vdW": 0.49, "HSE06-D3(BJ)": 0.43, "ωB97M-V": 0.49, "spread": "0.10 eV (20%)"}, "vibrations": "calculated", "log10_prefactor_per_second_at_250_C": 12.5}, "log10_rate_of_the_fastest_reaction_per_site_per_second": {"r²SCAN+rVV10": [4.2, 4.1, 4.0], "rev-vdW-DF2": [4.1, 3.7, 3.1], "optB88-vdW": [4.2, 4.1, 4.0], "HSE06-D3(BJ)": [4.2, 4.1, 4.0], "ωB97M-V": [4.1, 4.1, 4.0], "spread": [0.1, 0.4, 0.9]}}}, "inhibitor_on_the_clean_surfaces": {"oxidised Ru": {"cell": "1.57 nm², 132 atoms before the gas, 1×1 k-points and 540 eV", "whole_molecule": {"shortest_distances_Å": {"its C to the face's Ru": 2.06}, "its_most_stretched_bond": "C–C, by 5%", "bader_charge_of_the_bound_molecule_e": 0.19, "binding_energy_eV": {"r²SCAN+rVV10": -1.39, "rev-vdW-DF2": -1.0, "optB88-vdW": -1.23, "spread": "0.39 eV (28%)"}, "vibrations": "calculated", "desorption": {"log10_prefactor_per_second_at_250_C": 19.0, "log10_rate_constant_per_second": {"r²SCAN+rVV10": [3.3, 6.4, 8.4], "rev-vdW-DF2": [8.0, 10.1, 11.5], "optB88-vdW": [5.3, 7.9, 9.7], "spread": [4.7, 3.7, 3.1]}}}, "fastest_reaction_by_r²SCAN+rVV10_at_250_C": {"equation": "hexyne → C₆H₁₀*, with new covalent bonds (one of its paths)", "doubts": ["Some of these results are doubtful; see the notes after them."], "sort": "a reaction in which the face's O–H bond parts", "lengths_at_its_top_Å": {"O–H, parting": 0.97, "C–O, forming": 2.36}, "bader_charge_of_the_gas's_atoms_at_its_end_e": 1.42, "barrier_eV": {"r²SCAN+rVV10": 1.16, "rev-vdW-DF2": 0.78, "optB88-vdW": 0.82, "spread": "0.38 eV (33%)"}, "top_eV": {"r²SCAN+rVV10": -0.24, "rev-vdW-DF2": -0.23, "optB88-vdW": -0.41, "spread": "0.18 eV (75%)"}, "reaction_energy_eV": {"r²SCAN+rVV10": -3.33, "rev-vdW-DF2": -3.07, "optB88-vdW": -3.16, "spread": "0.26 eV (8%)"}, "vibrations": "calculated", "log10_prefactor_per_second_at_250_C": 13.8, "notes_on_the_results": {"doubts": ["One of its bonds parts where no saddle was located, so its saddle is that of another stage."]}}, "log10_rate_of_the_fastest_reaction_per_site_per_second": {"r²SCAN+rVV10": [-0.1, 1.6, 1.4], "rev-vdW-DF2": [1.9, 1.6, 1.3], "optB88-vdW": [3.7, 3.3, 2.8], "spread": [3.8, 1.7, 1.5]}, "other_reactions": [{"equation": "hexyne → C₆H₁₀*, with new covalent bonds (one of its paths)", "doubts": ["Some of these results are doubtful; see the notes after them."], "r²SCAN+rVV10": {"top_eV": -0.22, "reaction_energy_eV": -3.35}, "notes_on_the_results": {"doubts": ["Its reaction energy is that of a lower form of the product, to which no way was calculated."]}}, {"equation": "hexyne → C₆H₉* + H*, by C–H scission", "r²SCAN+rVV10": {"top_eV": -0.15, "reaction_energy_eV": -1.02}, "notes_on_the_results": {"doubts": ["At 250 °C its product mostly falls back."]}}, {"equation": "O–H* + hexyne → O–(hexyne·H)*", "r²SCAN+rVV10": {"top_eV": 0.16, "reaction_energy_eV": -1.78}}]}}, "inhibitor_layers": {"oxidised Ru": {"form": "a layer of C₆H₁₀ from hexyne, held by C–O bonds (hexyne → C₆H₁₀*)", "doubts": ["Some of these results are doubtful; see the notes after them."], "molecules_in_the_cell": 1, "molecules_per_nm2": 0.6, "height_Å": 3.5, "bonds_to_the_face": {"C–O": {"for_each_molecule": 2.0, "mean_Å": 1.35}}, "share_of_the_face_hidden_from_above": 0.23, "widest_opening_from_above_Å": 8.9, "face's_protons_left_in_the_cell": {"O–H": 6}, "energy_of_adding_the_first_eV": {"r²SCAN+rVV10": -3.35, "rev-vdW-DF2": -3.1, "optB88-vdW": -3.18, "spread": "0.25 eV (7%)"}, "notes_on_the_results": {"doubts": ["The layer that we call full hides 23% of the face, not counting the face's own groups, and has an opening 8.9 Å wide. One more molecule can be added, and only our criterion on its energy stops the layer there."]}}, "SiO₂": {"form": "a layer of C₆H₁₁ from hexyne, held by C–O bonds, in place of some of the face's H (hexyne + H* → C₆H₁₁*)", "doubts": ["Some of these results are doubtful; see the notes after them."], "molecules_in_the_cell": 5, "molecules_per_nm2": 3.4, "height_Å": 4.4, "bonds_to_the_face": {"C–O": {"for_each_molecule": 1.0, "mean_Å": 1.39}}, "share_of_the_face_hidden_from_above": 0.94, "widest_opening_from_above_Å": 1.2, "widest_opening_with_one_missing_Å": 4.1, "face's_protons_left_in_the_cell": {"O–H": 1}, "energy_of_adding_the_first_eV": {"r²SCAN+rVV10": -1.68, "rev-vdW-DF2": -1.61, "optB88-vdW": -1.79, "HSE06-D3(BJ)": -1.78, "ωB97M-V": -1.64, "spread": "0.18 eV (11%)"}, "notes_on_the_results": {"doubts": ["By r²SCAN+rVV10 this form wouldn't be taken up in 100 s at 100 Pa and then stay for a second, between 100 and 300 °C, so the layer may not form.", "The layer with a hole lies 0.3 eV above the best packing of as many molecules, and one of its face's atoms is 1.6 Å from its place on the clean face. So the hole may be more reactive than a site that was never filled."]}}}, "precursor_on_a_full_layer": {"oxidised Ru": {"cell": "1.57 nm², with 148 atoms in the slab and its layer, 1×1 k-points and a cutoff of 540 eV", "not_searched": ["No further reaction was searched, since in the learned potential the precursor reacts freely with the face itself."], "whole_molecule": {"shortest_distances_Å": {"its Cl to the face's Ru": 2.42, "its Hf to the face's O": 2.02}, "height_of_its_Hf_above_the_undisturbed_layer's_highest_heavy_atom_Å": -1.6, "bader_charge_of_the_bound_molecule_e": 0.05, "binding_energy_eV": {"r²SCAN+rVV10": -2.81, "rev-vdW-DF2": -2.13, "optB88-vdW": -2.39, "spread": "0.68 eV (24%)"}, "vibrations": "estimated", "desorption": {"log10_prefactor_per_second_at_250_C": 18.7, "log10_rate_constant_per_second": {"r²SCAN+rVV10": [-13.7, -7.5, -3.3], "rev-vdW-DF2": [-5.6, -1.0], "optB88-vdW": [-8.7, -3.4, 0.1]}}}, "fastest_reaction_by_r²SCAN+rVV10_at_250_C": {"equation": "HfCl₄ → HfCl₃* + Cl*", "doubts": ["Some of these results are doubtful; see the notes after them."], "sort": "scission of its Hf–Cl bond", "lengths_at_its_top_Å": {"Hf–Cl, parting": 3.27}, "barrier_eV": {"r²SCAN+rVV10": 0.55, "rev-vdW-DF2": 0.32, "optB88-vdW": 0.3, "spread": "0.25 eV (45%)"}, "top_eV": {"r²SCAN+rVV10": -2.25, "rev-vdW-DF2": -1.82, "optB88-vdW": -2.09, "spread": "0.43 eV (19%)"}, "reaction_energy_eV": {"r²SCAN+rVV10": -2.26, "rev-vdW-DF2": -1.82, "optB88-vdW": -2.1, "spread": "0.44 eV (19%)"}, "vibrations": "from the clean face and estimated", "log10_prefactor_per_second_at_250_C": 13.1, "notes_on_the_results": {"doubts": ["By r²SCAN+rVV10 at 250 °C its product mostly falls back, so its rate rests on the assumed further step, and would be higher if that is quicker."]}}, "log10_rate_of_the_fastest_reaction_per_site_per_second": {"r²SCAN+rVV10": [-6.5, -5.3, -4.4], "rev-vdW-DF2": [-3.7, -3.0, -2.5], "optB88-vdW": [-3.5, -2.8, -2.4], "spread": [3.0, 2.5, 2.0]}}, "SiO₂": "It wasn't calculated, since this layer isn't shown to stay at any of these temperatures, by any of the methods."}, "precursor_on_a_layer_with_one_molecule_missing": {"oxidised Ru": "The cell holds one molecule, so this is the clean surface.", "SiO₂": "It wasn't calculated, since this layer isn't shown to stay at any of these temperatures, by any of the methods."}, "run_times": {"about": "Measured hours of all the calculations that this pair draws on, most of which other records share. A card is a GPU.", "programs": ["dft", "dft", "PET-MAD-S 1.6.0", "PET-OMat-S 1.0.0", "dft-python", "simple-dftd3 1.7"], "r²SCAN+rVV10": {"core_hours": 2832.82, "card_hours": 3.92}, "rev-vdW-DF2": {"core_hours": 141.76}, "optB88-vdW": {"core_hours": 150.93}, "HSE06-D3(BJ)": {"core_hours": 0.28, "card_hours": 0.11}, "ωB97M-V": {"core_hours": 0.9, "card_hours": 0.21}, "searches, and other runs": {"core_hours": 1404.46, "card_hours": 0.16}}}